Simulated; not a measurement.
{"formula": "ZrSiO4", "space_group": "I4_1/amd", "property": "the elastic constants, and the bulk, shear and Young's moduli", "method": {"name": "small strains, starting from the crystal as relaxed in r²SCAN+D3", "program": "our DFT code", "run_in": "r²SCAN+D3", "as_run": ["Our DFT code strained the relaxed crystal, in r²SCAN+D3."], "in_general": "The cell is strained slightly along each independent direction, its atoms are relaxed, and the elastic constants are read from the stresses, in the ground state's own method and magnetic order. The moduli are Hill's means for a dense polycrystal at 0 K. They say how a perfect crystal gives at first, and nothing of when it yields or breaks. Our DFT code, VASP or ABINIT gives the forces and stresses, and our own scripts fit the constants to them. Outside our DFT code they also relax the atoms, and they correct VASP's stress for its cutoff."}, "notes": ["Our DFT code strained the relaxed crystal, in r²SCAN+D3."], "values": {"bulk_modulus_in_GPa": 230, "shear_modulus_in_GPa": 108, "Young's_modulus_in_GPa": 280}, "structure": {"origin_choice": 2, "cell": {"a": 6.607, "c": 5.98}, "sites": [["Zr", "4a", 0, 0.75, 0.125], ["Si", "4b", 0, 0.25, 0.375], ["O", "16h", 0, 0.0658, 0.1959]], "relaxed_in": "r²SCAN+D3", "starting_structure": "a measured one from the Crystallography Open Database"}, "notes_on_the_results": {"notes": ["Elastic constants in GPa (atoms relaxed under strains of about 1%, x along a and y in the plane of a and b): C₁₁ = 428, C₁₂ = 67.9, C₁₃ = 156, C₃₃ = 485, C₄₄ = 111, C₆₆ = 48.7.", "A polycrystal, by Hill's mean: bulk modulus 230 GPa, shear modulus 108 GPa, Young's modulus 280 GPa, Poisson's ratio 0.30."]}, "run_times": {"this_calculation": ["Our DFT code, r²SCAN+D3 relaxation in a fixed cell for the elastic constants, 2 runs (12 atoms, 144 k-points): 13 s (6 steps) and 14 s (7 steps) on 16 vCPUs (Intel Xeon).", "Our DFT code, r²SCAN+D3 relaxation in a fixed cell for the elastic constants, 2 runs (12 atoms, 144 k-points, 4 steps): 17 s each on 4 vCPUs (Intel Xeon).", "Together these used 9.5 vCPU-minutes."]}}